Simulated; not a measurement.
{"material": "amorphous Sb₁₂Te₄₉Se₃₉", "nominal_atomic_percent": {"Sb": 12.0, "Se": 39.0, "Te": 49.0}, "how_its_cells_were_made": "A learned potential (a NEP) cooled 6 melts of about 100 atoms (starting temperature 1200 K) at 0.7 K/ps, under 0.3 GPa, and another, PET-MAD, annealed them. VASP, in r²SCAN+rVV10 without spin, then relaxed each glass's atoms and volume at 0 K. The melts were cooled under a load, which was chosen to bring six trial glasses near their measured densities. So fast a quench leaves more disorder than a real glass has, and the composition may really crystallise or unmix.", "cell": "Number 4 of 6. One cell's values scatter about the glass's.", "atoms_in_the_cell": {"Sb": 12, "Se": 39, "Te": 49}, "structure": {"method": "A learned potential's quench, last relaxed in r²SCAN+rVV10 by our DFT code.", "cubic_cell_side_angstrom": 14.975, "positions_angstrom": {"Sb": [[13.63, 9.39, 2.71], [2.39, 11.86, 4.38], [2.61, 3.41, 12.74], [7.34, 6.71, 8.27], [4.94, 7.0, 4.99], [4.37, 10.52, 13.93], [11.31, 6.39, 11.68], [6.89, 2.32, 12.55], [10.91, 9.33, 14.21], [5.43, 6.0, 11.84], [4.99, 3.79, 1.97], [7.93, 10.84, 0.51]], "Se": [[3.12, 5.71, 1.98], [7.62, 9.26, 2.7], [4.71, 2.78, 4.44], [5.43, 7.69, 9.72], [6.81, 4.04, 10.59], [3.41, 7.9, 13.73], [9.51, 8.17, 11.21], [12.63, 7.52, 13.64], [13.92, 7.76, 9.78], [11.8, 14.58, 6.35], [3.68, 1.68, 1.02], [14.57, 7.07, 2.05], [2.47, 9.85, 10.72], [13.64, 12.47, 3.98], [12.63, 11.21, 13.38], [6.87, 8.37, 6.3], [2.2, 6.92, 8.02], [3.2, 5.13, 10.87], [0.85, 12.72, 13.06], [12.18, 13.04, 14.77], [5.44, 5.11, 7.11], [11.16, 5.43, 1.53], [12.19, 1.95, 10.12], [14.4, 1.46, 0.71], [5.81, 12.19, 0.73], [0.03, 0.05, 8.79], [4.85, 3.88, 13.94], [11.57, 3.46, 0.34], [4.98, 1.12, 11.24], [11.18, 6.18, 8.29], [6.68, 9.1, 14.0], [11.19, 9.46, 1.84], [8.89, 1.02, 11.13], [1.27, 9.75, 5.45], [2.41, 13.57, 6.29], [4.82, 11.07, 4.96], [9.55, 13.09, 8.32], [2.71, 10.79, 1.03], [9.55, 4.98, 13.11]], "Te": [[8.49, 12.5, 4.07], [3.29, 8.95, 6.87], [5.09, 9.31, 2.87], [13.73, 0.25, 4.75], [8.2, 11.17, 7.22], [13.16, 13.51, 9.76], [2.22, 4.83, 5.94], [10.39, 11.82, 10.38], [7.18, 1.72, 7.93], [10.8, 2.63, 6.9], [0.22, 9.02, 11.63], [7.99, 14.94, 5.68], [8.2, 2.71, 1.45], [4.81, 13.73, 12.17], [5.24, 14.14, 5.65], [10.68, 14.62, 13.35], [9.63, 2.57, 3.89], [0.02, 6.46, 6.23], [0.9, 3.36, 3.7], [5.79, 11.63, 8.55], [4.62, 0.88, 7.72], [9.9, 8.38, 5.37], [2.71, 0.59, 3.15], [12.82, 1.31, 12.5], [9.98, 8.51, 8.55], [12.61, 8.87, 5.4], [8.27, 12.51, 12.04], [6.97, 3.81, 5.36], [13.77, 5.28, 3.83], [2.37, 11.74, 8.91], [13.45, 2.87, 5.98], [9.11, 6.36, 0.22], [9.45, 13.83, 1.83], [14.69, 5.31, 9.78], [13.48, 11.29, 8.25], [2.72, 14.09, 14.06], [7.21, 5.9, 3.44], [4.91, 7.1, 0.67], [11.98, 12.01, 5.84], [2.01, 14.22, 10.16], [0.5, 10.7, 14.79], [7.13, 0.18, 1.07], [0.98, 5.14, 14.29], [6.59, 10.49, 10.94], [0.53, 14.43, 1.72], [14.09, 4.4, 12.36], [12.3, 1.93, 2.37], [9.93, 3.22, 10.35], [10.11, 5.37, 6.05]]}}, "density": {"method": "The volume that VASP's r²SCAN+rVV10 gave after the learned potential's quench.", "known_error": "It was about 4% under the measured density in 32 chalcogenide glasses and films.", "g_per_cm3": 5.34}, "thermal_conductivity": {"method": "Calculated by the harmonic theory of Allen and Feldman, in r²SCAN+rVV10 without spin, by our plane-wave PAW DFT code. That relaxed the cell's atoms again at its volume, to 0.003 eV/Å, and found its force constants by perturbation theory, at 300 eV and Γ. They were interpolated to 4×4×4 wavevectors. The long-ranged forces of the Born charges are left out in this cell, where the filled and empty levels at that k-point, which may be a defect's, lie within 0.5 eV, and the levels there are smeared by 0.05 eV. A mode's diffusivity sums its couplings to the others by the heat flux, and we gave that sum's delta function a Gaussian's standard deviation of 0.28 meV, which is four spacings of the lower half of the modes. The modes have Bose–Einstein statistics, and the structure is frozen at every temperature. Anharmonicity, the long free paths of sound waves, any electrons' heat and a film's interfaces are left out.", "known_error": "It usually reads low, and it failed its check on changes. For about 35 chalcogenide glasses and films at room temperature, it gave a median of about 0.75 of the measured value, and 0.6 to 1.15 for eight in ten. Most bulk selenides read about 0.7, as did Ge₂Sb₂Te₅, the best-measured film, while one laboratory's films and two Te-rich glasses mostly read high. It followed the changes among bulk Ge–Ga–Se glasses, but among like tellurides it did worse than assuming none. Other temperatures are unchecked, and many such glasses soften or crystallise below 600 K.", "cautions": ["Some of these results are doubtful; see the notes after them."], "at_300_k_w_per_m_k": 0.133, "along_x_y_and_z_at_300_k_w_per_m_k": [0.127, 0.153, 0.117], "by_temperature_w_per_m_k": {"100 K": 0.125, "150 K": 0.13, "200 K": 0.131, "250 K": 0.132, "300 K": 0.133, "400 K": 0.133, "500 K": 0.133, "600 K": 0.133}, "notes_on_the_results": {"cautions": ["In this cell, some interpolated modes away from Γ are imaginary, and are left out."]}}, "run_times": ["r²SCAN+rVV10 relaxation, perturbation theory and Allen–Feldman sums in our DFT code (100 atoms): 2,940 s on 16 vCPUs (AMD EPYC)."]}